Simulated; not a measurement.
{"series": "Permittivity and gap: anatase TiO₂ with 1 Hf for Ti in 8 formula units, as a (hkl) film at −2% biaxial strain", "what_changes": "the film's plane", "about": "These values are gathered from the members' own records, and the series may have further members that aren't given here. A pair of members is compared in the methods that have both. The methods disagree on it if two put it in opposite orders, each by more than any stated margin, and it's otherwise too close to tell if one is within that margin. Signs are counted likewise. A percentage is null where the mean size is within the margin. Agreement between methods doesn't show that they're right.", "quantities": [{"quantity": "1000 over the static permittivity normal to the film", "methods_and_checks": ["DFT in VASP at 0 K, in small ordered cells, from structures that the learned potential PET-MAD proposed. Each functional has its own relaxations. A ferroelectric cell's permittivity is that of one frozen domain. So a dopant or strain that makes it more polar can lower it here, and yet raise it at room temperature, by bringing the Curie point nearer. No such permittivity has a check against measurements. Of the checks against measurements that bear on such cells, r²SCAN+rVV10 passed 1 and missed 4, as the members' records say. It missed the check of changes with doping and alloying. A doped cell is one arrangement in one shape of cell, either of which can decide the sign of a change."], "members": [{"member": "(001)", "note": "Its own record lists a doubt.", "r²SCAN+rVV10": 40.2, "PBEsol": 38.0, "LDA": 41.5}, {"member": "(101)", "note": "By formal charges, its ions' shifts give a polarisation in µC/cm² of 1.7 in r²SCAN+rVV10, 1.9 in PBEsol and 1.6 in the LDA. Its own record lists a doubt.", "r²SCAN+rVV10": 15.5, "PBEsol": 13.6, "LDA": 16.3}], "agreement": {"margin": 0.5, "all methods": {"on_each_member's_sign": {"agree": 2, "disagree": 0}, "on_each_pair's_order": {"agree": 1, "disagree": 0}}, "PBEsol against r²SCAN+rVV10": {"on_each_member's_sign": {"agree": 2, "disagree": 0}, "on_each_pair's_order": {"agree": 1, "disagree": 0}, "mean_difference": -2.05, "mean_absolute_difference_as_percent_of_the_mean_size": 7.4, "mean_absolute_difference_in_changes_between_members_as_percent_of_their_mean_size": 1.2}, "LDA against r²SCAN+rVV10": {"on_each_member's_sign": {"agree": 2, "disagree": 0}, "on_each_pair's_order": {"agree": 1, "disagree": 0}, "mean_difference": 1.05, "mean_absolute_difference_as_percent_of_the_mean_size": 3.8, "mean_absolute_difference_in_changes_between_members_as_percent_of_their_mean_size": 2.0}}}, {"quantity": "1000 over the mean static permittivity", "methods_and_checks": ["DFT in VASP at 0 K, in small ordered cells, from structures that the learned potential PET-MAD proposed. Each functional has its own relaxations. A ferroelectric cell's permittivity is that of one frozen domain. So a dopant or strain that makes it more polar can lower it here, and yet raise it at room temperature, by bringing the Curie point nearer. No such permittivity has a check against measurements. Of the checks against measurements that bear on such cells, r²SCAN+rVV10 passed 1 and missed 4, as the members' records say. It missed the check of changes with doping and alloying. A doped cell is one arrangement in one shape of cell, either of which can decide the sign of a change."], "members": [{"member": "(001)", "note": "Its own record lists a doubt.", "r²SCAN+rVV10": 28.4, "PBEsol": 26.5, "LDA": 30.3}, {"member": "(101)", "note": "By formal charges, its ions' shifts give a polarisation in µC/cm² of 1.7 in r²SCAN+rVV10, 1.9 in PBEsol and 1.6 in the LDA. Its own record lists a doubt.", "r²SCAN+rVV10": 23.2, "PBEsol": 21.1, "LDA": 24.4}], "agreement": {"margin": 0.4, "all methods": {"on_each_member's_sign": {"agree": 2, "disagree": 0}, "on_each_pair's_order": {"agree": 1, "disagree": 0}}, "PBEsol against r²SCAN+rVV10": {"on_each_member's_sign": {"agree": 2, "disagree": 0}, "on_each_pair's_order": {"agree": 1, "disagree": 0}, "mean_difference": -2.0, "mean_absolute_difference_as_percent_of_the_mean_size": 7.8, "mean_absolute_difference_in_changes_between_members_as_percent_of_their_mean_size": 3.8}, "LDA against r²SCAN+rVV10": {"on_each_member's_sign": {"agree": 2, "disagree": 0}, "on_each_pair's_order": {"agree": 1, "disagree": 0}, "mean_difference": 1.55, "mean_absolute_difference_as_percent_of_the_mean_size": 6.0, "mean_absolute_difference_in_changes_between_members_as_percent_of_their_mean_size": 13.5}}}, {"quantity": "the permittivity between fields of ±1 MV/cm normal to the film", "methods_and_checks": ["DFT in VASP at 0 K, in small ordered cells, from structures that the learned potential PET-MAD proposed. Each functional has its own relaxations. Of the checks against measurements that bear on such cells, r²SCAN+rVV10 passed none and missed 1, as the members' records say. A doped cell is one arrangement in one shape of cell, either of which can decide the sign of a change."], "members": [{"member": "(001)", "note": "Its own record lists a doubt.", "r²SCAN+rVV10": 24.9, "PBEsol": 26.4, "LDA": 24.1}, {"member": "(101)", "note": "Its own record lists a doubt.", "r²SCAN+rVV10": 66.0, "PBEsol": 78.5, "LDA": 61.5}], "agreement": {"margin": 1.8, "all methods": {"on_each_member's_sign": {"agree": 2, "disagree": 0}, "on_each_pair's_order": {"agree": 1, "disagree": 0}}, "PBEsol against r²SCAN+rVV10": {"on_each_member's_sign": {"agree": 2, "disagree": 0}, "on_each_pair's_order": {"agree": 1, "disagree": 0}, "mean_difference": 7.0, "mean_absolute_difference_as_percent_of_the_mean_size": 15.4, "mean_absolute_difference_in_changes_between_members_as_percent_of_their_mean_size": 26.8}, "LDA against r²SCAN+rVV10": {"on_each_member's_sign": {"agree": 2, "disagree": 0}, "on_each_pair's_order": {"agree": 1, "disagree": 0}, "mean_difference": -2.65, "mean_absolute_difference_as_percent_of_the_mean_size": 5.8, "mean_absolute_difference_in_changes_between_members_as_percent_of_their_mean_size": 9.0}}}, {"quantity": "the gap, in eV", "methods_and_checks": ["DFT in VASP at 0 K, in small ordered cells, from structures that the learned potential PET-MAD proposed. Each functional has its own relaxations, but for the hybrids and any G₀W₀, which are on the r²SCAN+rVV10 structures. Of the checks against measurements that bear on such cells, HSE06 passed 1 and missed none, as the members' records say. A doped cell is one arrangement in one shape of cell, either of which can decide the sign of a change."], "members": [{"member": "(001)", "note": "Its own record lists a doubt.", "r²SCAN+rVV10": 2.78, "PBEsol": 2.37, "LDA": 2.36, "HSE06": 3.93, "dielectric-dependent hybrid": 3.84}, {"member": "(101)", "note": "Its own record lists a doubt.", "r²SCAN+rVV10": 2.61, "PBEsol": 2.23, "LDA": 2.21, "HSE06": 3.77, "dielectric-dependent hybrid": 3.67}], "agreement": {"margin": 0.02, "all methods": {"on_each_member's_sign": {"agree": 2, "disagree": 0}, "on_each_pair's_order": {"agree": 1, "disagree": 0}}, "PBEsol against r²SCAN+rVV10": {"on_each_member's_sign": {"agree": 2, "disagree": 0}, "on_each_pair's_order": {"agree": 1, "disagree": 0}, "mean_difference": -0.395, "mean_absolute_difference_as_percent_of_the_mean_size": 14.7, "mean_absolute_difference_in_changes_between_members_as_percent_of_their_mean_size": 17.6}, "LDA against r²SCAN+rVV10": {"on_each_member's_sign": {"agree": 2, "disagree": 0}, "on_each_pair's_order": {"agree": 1, "disagree": 0}, "mean_difference": -0.41, "mean_absolute_difference_as_percent_of_the_mean_size": 15.2, "mean_absolute_difference_in_changes_between_members_as_percent_of_their_mean_size": 11.8}, "HSE06 against r²SCAN+rVV10": {"on_each_member's_sign": {"agree": 2, "disagree": 0}, "on_each_pair's_order": {"agree": 1, "disagree": 0}, "mean_difference": 1.16, "mean_absolute_difference_as_percent_of_the_mean_size": 42.9, "mean_absolute_difference_in_changes_between_members_as_percent_of_their_mean_size": 5.9}, "dielectric-dependent hybrid against r²SCAN+rVV10": {"on_each_member's_sign": {"agree": 2, "disagree": 0}, "on_each_pair's_order": {"agree": 1, "disagree": 0}, "mean_difference": 1.06, "mean_absolute_difference_as_percent_of_the_mean_size": 39.3, "mean_absolute_difference_in_changes_between_members_as_percent_of_their_mean_size": 0.0}}}]}